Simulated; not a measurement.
{"molecule": "ZnH(OMe)", "what": "The cross section and rate for the ionisation of hydrido(methoxo)zinc by electrons, with its polarisability, in the gas", "formula": "CH4OZn", "ligands": {"OMe": "methoxo"}, "about": "Each species is calculated as one molecule in vacuum, in its lowest form found. Molecules are chosen to fill series, and some have never been made.", "series": ["The ions of MH(OMe), in the gas", "The ions of Zn(OMe)X, in the gas", "The ions of ZnHX, in the gas", "The ions of ZnH₂₋ₙ(OMe)ₙ, in the gas"], "method": {"structure": "The lowest form found of the neutral, a singlet, from starts that the learned potential OrbMol-v2 proposed. It was relaxed in ωB97X-D3(BJ), in PySCF.", "cross_section": "The binary-encounter-Bethe (BEB) model of Kim and Rudd (Phys. Rev. A 50, 3954), a formula with no fitted constant, on the binding and kinetic energies of Hartree–Fock orbitals from PySCF 2.15.1. Those are in def2-TZVP. The level with the largest share (99%) of the orbital that ωB97X-D3(BJ)'s ion lacks is moved to ωB97M-V's vertical ionisation energy, as is any that lies above that, and the others keep Hartree–Fock's energies, which are often too deep. The rates depend strongly on those levels, so they're rougher than the peak. It's the total over all the ions that a collision gives, but leaves out excitation followed by autoionisation. Orbitals of like energies are listed together. Atoms beyond Ne have that basis uncontracted, and SBKJC core potentials, after Huo and Kim (Chem. Phys. Lett. 319, 576). Ionisation from those cores is left out.", "on_G₀W₀'s_levels": "The same sum, on ωB97X-D3(BJ)'s orbitals in that basis, with their binding energies from PySCF's G₀W₀ (density-fitted, by analytic continuation), and with no level moved. Each estimates a band of the photoelectron spectrum, without spin–orbit coupling, though beyond about 20 eV a real band often breaks up into satellites. Levels that DFT puts deeper than 40 eV only keep DFT's energies, and are marked so. A level's make-up is Löwdin's, in the free atoms' orbitals.", "dipole_and_polarisability": "ωB97M-V without its VV10 term, in PySCF, with all electrons in x2c-TZVPPall and diffuse functions. The polarisability is the electronic part alone, from the dipole in small static fields."}, "checks_against_measurements": ["On 13 measured peak cross sections of main-group molecules (etchants, CO2 and halides of Si, Ga, Ge and Sn), BEB on Hartree–Fock's levels is off by a mean of 1.54 Å² (20.6%), and it misses the limits that were set beforehand (20% in values, 50% in their differences, and 85% of those with the right sign). Its mean signed error is -9.8%, and its largest is 3.71 Å². Its differences between related molecules are 38% off, and 10 of the 11 that are clearly not zero have the right sign. On those 13, BEB on G₀W₀'s levels is off by 22.7%, and misses the limits too. On 7 more (alcohols, oxides of nitrogen and C2H2), which are too few to judge, the two are off by 12.5% and 20.6%, or 16.1% and 19.5% with a rough value for SiMe4.", "The rates, and the cross sections away from the peak, aren't checked.", "On 240 measured photoelectron bands up to 20 eV, of 50 small closed-shell molecules with no metal (matched in order), G₀W₀ is off by a mean of 0.24 eV (1.6%) and at most 1.0 eV, which passes the limit of 3% that was set beforehand. On 58 measured first bands of closed shells, many with heavy atoms, G₀W₀ is off by a mean of 0.15 eV (1.3%) and at most 0.5 eV, which passes the limit of 3% that was set beforehand. Radicals' aren't checked.", "On 16 measured polarisabilities (of hydrides, halides, three metallocenes and OsO4), ωB97M-V is off by a mean of 0.31 Å³ (3.6%), which passes the limit of 6% that was set beforehand, as do its trends. It had no case like this one, so this counts as unchecked."], "vertical_ionisation_energy_eV": {"ωB97M-V": 9.71, "PBE0-D3(BJ)": 9.6, "r²SCAN-D4": 9.56, "B2GP-PLYP-D3(BJ)": 9.82, "CCSD(T)": 9.86}, "Hartree–Fock_orbitals_[binding_eV,kinetic_eV,electrons]": [[11.1, 56.6, 2, "moved to the ionisation energy"], [11.3, 50.7, 2], [12.3, 26.2, 2], [15.3, 59.2, 2], [16.1, 35.4, 2], [16.3, 45.7, 2], [21.6, 247.4, 2], [21.9, 299.8, 8], [24.4, 63.7, 2], [34.9, 70.7, 2], [106.5, 151.2, 6], [158.7, 79.2, 2], [306.2, 436.0, 2], [558.0, 794.5, 2]], "BEB_cross_section_Å²": {"10 eV": 0.0266, "12 eV": 0.28, "15 eV": 1.03, "20 eV": 2.52, "30 eV": 4.84, "50 eV": 6.96, "70 eV": 7.59, "100 eV": 7.64, "200 eV": 6.53, "500 eV": 4.21, "1000 eV": 2.69}, "its_peak": {"eV": 86, "Å²": 7.69}, "BEB_rate_coefficient_for_Maxwellian_electrons_m³_per_s": {"kT = 2 eV": {"value": 1.7e-16, "with_the_methods'_highest_and_lowest_ionisation_energies": [1.6e-16, 1.8e-16]}, "kT = 3 eV": {"value": 1.4e-15, "with_the_methods'_highest_and_lowest_ionisation_energies": [1.3e-15, 1.4e-15]}, "kT = 5 eV": {"value": 9.2e-15, "with_the_methods'_highest_and_lowest_ionisation_energies": [9e-15, 9.4e-15]}, "kT = 10 eV": {"value": 4.9e-14, "with_the_methods'_highest_and_lowest_ionisation_energies": [4.9e-14, 5e-14]}}, "on_G₀W₀'s_levels": {"G₀W₀_levels_[binding_eV,kinetic_eV,electrons,make-up]": [[10.0, 62.0, 2, "76% O 2p"], [10.3, 57.3, 2, "67% O 2p, 21% H 1s"], [12.2, 30.9, 2, "59% H 1s, 29% Zn 4s"], [14.3, 82.7, 2, "45% O 2p, 22% C 2p"], [15.1, 40.6, 2, "51% C 2p, 27% H 1s"], [15.2, 65.3, 2, "42% C 2p, 21% H 1s"], [17.6, 297.1, 8, "98% Zn 3d"], [17.8, 219.7, 2, "71% Zn 3d"], [21.8, 51.8, 2, "35% C 2s, 30% H 1s"], [29.8, 70.7, 2, "67% O 2s"], [90.8, 150.5, 6, "100% Zn 3p", "DFT's"], [138.1, 78.8, 2, "99% Zn 3s", "DFT's"], [280.3, 435.6, 2, "99% C 1s", "DFT's"], [521.9, 793.9, 2, "100% O 1s", "DFT's"]], "BEB_cross_section_Å²": {"10 eV": 0.000957, "12 eV": 0.316, "15 eV": 1.08, "20 eV": 2.71, "30 eV": 5.18, "50 eV": 7.44, "70 eV": 8.15, "100 eV": 8.26, "200 eV": 7.18, "500 eV": 4.69, "1000 eV": 3.01}, "its_peak": {"eV": 89, "Å²": 8.28}, "BEB_rate_coefficient_for_Maxwellian_electrons_m³_per_s": {"kT = 2 eV": 1.8e-16, "kT = 3 eV": 1.5e-15, "kT = 5 eV": 9.9e-15, "kT = 10 eV": 5.3e-14}, "agreement": "Its first level, at 9.99 eV, is 3% above ωB97M-V's vertical ionisation energy. Its peak is 8% above that on Hartree–Fock's levels, and its rate at kT = 3 eV is 7% above theirs."}, "in_ωB97M-V": {"dipole_moment_D": 1.16, "mean_polarisability_Å³": 6.4}, "atoms_in_ωB97X-D3(BJ)_Å": "Zn 0.000 0.000 0.000; H 1.043 -0.957 -0.534; C -1.470 1.728 1.760; O -1.276 1.117 0.510; H -1.629 0.995 2.564; H -0.624 2.366 2.050; H -2.362 2.363 1.713", "run_times": ["ωB97X-D3(BJ) relaxations of a neutral species, with its vibrations, and its single points in four functionals and with spin–orbit coupling, and its ions at that structure, its Hartree–Fock orbitals and its dipole in small fields, in PySCF (7 atoms): 244 s on 4 vCPUs (AMD EPYC).", "ωB97X-D3(BJ) single points of a neutral and its cation, with the neutral's Hartree–Fock orbitals and G0W0 levels, in PySCF (7 atoms): 41 s on 4 vCPUs (AMD EPYC)."]}